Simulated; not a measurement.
{"formula": "La2Cu2In", "space_group": "Cmmm", "property": "Bader charges", "method": {"name": "r²SCAN, with Bader's analysis of the density", "program": "our DFT code", "known_error": "In our tests on over 100 crystals, our DFT code's and VASP's mean charges of an element differed by 0.01 e in the median, and by about 0.3 e at most, in perchlorates, where our DFT code's match a calculation with all the electrons."}, "notes": ["A Bader charge is not an oxidation state: in a salt it's usually smaller, and in an alloy it also counts how the atoms share the space.", "Our own script averages the atoms' charges, and gives any maximum of the density on a bond between two like atoms of a non-metal or metalloid to those atoms.", "Electrons between the atoms, as in an electride, count as an atom's unless the density has a maximum there."], "values": {"mean_charges_e": {"La": 1.31, "Cu": -0.82, "In": -0.99}, "mean_basin_volumes_Å3": {"La": 24.1, "Cu": 20.2, "In": 33.5}}, "structure": {"cell": {"a": 4.429, "b": 14.462, "c": 3.813}, "sites": [["La", "4i", 0, 0.1315, 0], ["Cu", "4j", 0, 0.2963, 0.5], ["In", "2c", 0.5, 0, 0.5]], "relaxed_in": "r²SCAN", "starting_structure": "a calculated one from the Alexandria database"}, "ground_state": {"method": "r²SCAN", "program": "our DFT code", "energy_above_hull_meV_per_atom": 6, "magnetic_order": "none"}, "run_times": {"this_property": ["Our DFT code, r²SCAN single point with Bader charges (5 atoms, 756 k-points): 20 s on 4 vCPUs (AMD EPYC)."]}}